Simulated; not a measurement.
{"formula": "Pd3Au4Bi", "space_group": "I4/mmm", "property": "Bader charges", "method": {"name": "r²SCAN, with Bader's analysis of the density", "program": "our DFT code", "known_error": "In our tests on over 100 crystals, our DFT code's and VASP's mean charges of an element differed by 0.01 e in the median, and by about 0.3 e at most, in perchlorates, where our DFT code's match a calculation with all the electrons."}, "notes": ["Sites are numbered by element in the order of the structure's list, and are given only where an element's atoms differ by 0.05 e or more.", "A Bader charge is not an oxidation state: in a salt it's usually smaller, and in an alloy it also counts how the atoms share the space.", "Our own script averages the atoms' charges, and gives any maximum of the density on a bond between two like atoms of a non-metal or metalloid to those atoms.", "Electrons between the atoms, as in an electride, count as an atom's unless the density has a maximum there.", "The values leave out spin–orbit coupling."], "values": {"mean_charges_e": {"Pd": 0.0, "Au": -0.18, "Bi": 0.73}, "charges_of_unlike_sites_e": {"Pd1": -0.14, "Pd2": 0.07}, "mean_basin_volumes_Å3": {"Pd": 15.9, "Au": 18.6, "Bi": 19.8}}, "structure": {"cell": {"a": 4.108, "c": 16.802}, "sites": [["Pd", "2a", 0, 0, 0], ["Pd", "4e", 0, 0, 0.2497], ["Au", "8g", 0, 0.5, 0.1353], ["Bi", "2b", 0, 0, 0.5]], "relaxed_in": "r²SCAN", "starting_structure": "a calculated one from the Alexandria database"}, "ground_state": {"method": "r²SCAN", "program": "our DFT code", "energy_above_hull_meV_per_atom": 77, "magnetic_order": "none"}, "run_times": {"this_property": ["Our DFT code, r²SCAN single point with Bader charges (8 atoms, 576 k-points): 22 s on 4 vCPUs (AMD EPYC)."]}}